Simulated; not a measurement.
{"formula": "K2PbP4O12", "space_group": "I-4", "property": "elastic stiffness", "method": {"name": "r²SCAN, from the stresses under strains of about 1% with the atoms relaxed, at 0 K", "program": "dft", "known_error": "In our tests of r²SCAN on semiconductors and insulators without moments, the bulk modulus was typically 6% from the measured one (167 crystals), and the shear modulus 4%, mostly too high (57)."}, "notes": ["The constants are the independent ones, in Voigt's notation, with x along a and y in the plane of a and b.", "The first three moduli are a polycrystal's, as Hill's means of Reuss's and Voigt's bounds, and they give the sound speeds and the Debye temperature. The hydrostatic bulk modulus is a single crystal's, in the limit of zero pressure. The minimum conductivity is Cahill's estimate of what vibrations alone would carry in the same solid fully disordered, at high temperature, and isn't the crystal's.", "An elastically stable crystal can still have unstable vibrations.", "The values leave out spin–orbit coupling.", "The remaining notes are on the crystal's structure and ground state.", "The gap in r²SCAN is typically 20 to 30% too narrow, by our tests.", "With spin–orbit coupling a gap in r²SCAN is usually too narrow, so it needn't be nearer the real one than the gap without."], "caution": "The crystal's structure or ground state is in some doubt; see the notes after the results.", "values": {"bulk_modulus_GPa": 28.7, "shear_modulus_GPa": 20.4, "young_modulus_GPa": 49.6, "poisson_ratio": 0.21, "elastically_stable": true, "elastic_constants_GPa": {"C11": 61.4, "C12": 8.7, "C13": 14.0, "C33": 62.6, "C44": 19.0, "C66": 16.8, "C16": -4.1}, "density_g_per_cm3": 3.53, "hydrostatic_bulk_modulus_GPa": 28.7, "bulk_modulus_bounds_GPa": [28.7, 28.7], "shear_modulus_bounds_GPa": [20.0, 20.9], "universal_anisotropy_index": 0.21, "bulk_over_shear_modulus": 1.41, "young_moduli_along_x_y_z_GPa": [56.5, 56.5, 57.0], "linear_compressibilities_along_x_y_z_per_TPa": [12.2, 12.2, 10.5], "longitudinal_sound_speed_km_per_s": 3.99, "transverse_sound_speed_km_per_s": 2.41, "mean_sound_speed_km_per_s": 2.66, "debye_temperature_K": 322, "minimum_lattice_thermal_conductivity_W_per_m_K": 0.81}, "measured": ["Measured: density 3.524 g/cm³ (tetragonal, X-ray diffraction)."], "structure": {"cell": {"a": 7.423, "c": 10.276}, "sites": [["K", "4e", 0, 0, 0.1729], ["Pb", "2c", 0, 0.5, 0.25], ["P", "8g", 0.1577, 0.2214, 0.5351], ["O", "8g", 0.0557, 0.8019, 0.562], ["O", "8g", 0.1105, 0.6959, 0.0381], ["O", "8g", 0.1919, 0.7578, 0.3348]], "relaxed_in": "r²SCAN", "starting_structure": "a calculated one from the Materials Cloud three-dimensional crystals database, as copied in the data set Massive Atomic Diversity"}, "ground_state": {"method": "r²SCAN", "program": "dft", "energy_above_hull_meV_per_atom": 0, "magnetic_order": "none"}, "notes_on_the_results": {"notes": ["The remaining notes are on the crystal's structure and ground state.", "Learned potentials relaxed some other structures of this formula and put them higher, and DFT didn't calculate them, so one may still be lower."]}, "run_times": {"this_property": ["r²SCAN relaxation in a fixed cell for the elastic constants, 5 runs (19 atoms, 4×4×4 k-mesh): from 10 s (2 steps) to 42 s (7 steps) on 16 vCPUs (AMD EPYC), summing to 2.2 min."]}}